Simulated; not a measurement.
{"material": "amorphous Hf₀.₆Y₀.₄O₁.₈ on GaN", "family": "amorphous insulators on GaN and silicon carbide", "design": {"channel": "GaN", "host": "Hf", "guest": "Y", "share": 0.4, "nitrogen": 0}, "what": "one periodic stack of amorphous Hf₀.₆Y₀.₄O₁.₈ and GaN(0001), with two interfaces", "formula": "Ga120Hf21Y14H18N120O72", "method": "Quenched from the melt with the learned potential PET-MAD, and partly relaxed in r²SCAN with the channel's inner planes held. The barriers use this stack's line-up, HSE06 edges for the channel, and dielectric-dependent PBE0 edges for the vibrating glass. The channel is two mirrored halves, whose backs are capped with hydrogen and face each other across a gap.", "check_against_measurements": {"summary": "Barriers for holes were compared with 18 photoemission values from three groups, mostly of simple oxides on GaN. A change of insulator within one group's values was 0.63 eV off, against 1.03 eV for predicting no change, but among the metal oxides alone it was hardly better than predicting no change. Barriers for electrons failed the same check (1.6 eV off, no better than no change), and oxynitrides, the interface's own dipole and the other properties are unchecked.", "properties": {"barrier for holes": {"bar": "missed, with an error in a change of 0.63 eV, where 0.5 was allowed and predicting no change gives 1.03", "least_change_taken_as_resolved": "0.65 eV"}}, "failed": {"barrier for electrons": "an error in a change of 1.63 eV, against a bar of 0.50 and 1.60 for predicting no change"}}, "known_limit": "Against 12 measured cases on GaN and SiC, ten of this method's conduction edges were within about 0.8 eV, as often high as low. MgO's was about 3 eV too low, and that of an oxide of Al and Ti 1.5 eV too high. So a change in the barrier for electrons between insulators was no better than predicting none.", "caveats": ["By our own rule, a cell is partly crystallised if its cations' strongest Bragg peak is over half a perfect crystal's. Glassy ones have 0.15 to 0.4 of it, and some lie between.", "The hybrid's gaps of these glasses can miss those of real films by about 2 eV either way. Silica's is 9.9 eV against a measured 8.9 (Afanas'ev and Stesmans, 2000), and MgO's barriers on GaN are 2.3 eV for holes and 0.1 for electrons, against a measured 1.2 and 2.8 (Supardan and colleagues, 2019)."], "against_photoemission": "This very pair wasn't compared. In the check's HfO₂ on GaN, the barrier for holes is 0.31 eV above the median of 2 series of measurements (whose values span 1.3 eV). This design may miss by another amount.", "quench_ps": 13.8, "partly_crystallised": false, "strongest_bragg_peak_of_the_cations": 0.409, "barriers_ev": {"electrons": 1.333, "holes": 1.728}, "r2scan_gap_at_one_k_point_ev": 2.368, "largest_force_left_ev_angstrom": 0.064, "structure_from_learned_potential": {"lattice_angstrom": [[9.567, 5.524, 0.0], [-9.567, 5.524, 0.0], [0.0, 0.0, 44.835]], "sites_fractional": [["Ga", 0.999, 0.5019, 0.6275], ["Ga", 0.165, 0.8366, 0.6247], ["Ga", 0.0009, 0.007, 0.6262], ["Ga", 0.1703, 0.3356, 0.6239], ["Ga", 0.3291, 0.6708, 0.6246], ["Ga", 0.3343, 0.168, 0.6257], ["Ga", 0.4973, 0.4971, 0.6255], ["Ga", 0.6688, 0.8353, 0.6252], ["Ga", 0.5054, 1.0, 0.6276], ["Ga", 0.6647, 0.3308, 0.6277], ["Ga", 0.8297, 0.6653, 0.6267], ["Ga", 0.8305, 0.1659, 0.6237], ["N", 0.1611, 0.667, 0.6111], ["N", 0.3373, 0.0014, 0.6126], ["N", 0.1695, 0.1688, 0.6107], ["N", 0.3339, 0.5048, 0.611], ["N", 0.5007, 0.8342, 0.6113], ["N", 0.5012, 0.3337, 0.6114], ["N", 0.6643, 0.6654, 0.612], ["N", 0.833, 0.0006, 0.6105], ["N", 0.6651, 0.1674, 0.611], ["N", 0.8318, 0.4991, 0.6127], ["N", 0.996, 0.8347, 0.6118], ["N", 0.0009, 0.3357, 0.6122], ["Ga", 0.1653, 0.6662, 0.5678], ["Ga", 0.3346, 0.0004, 0.5685], ["Ga", 0.167, 0.1664, 0.5676], ["Ga", 0.3339, 0.5009, 0.5677], ["Ga", 0.5004, 0.8341, 0.568], ["Ga", 0.5007, 0.3334, 0.5681], ["Ga", 0.6666, 0.6665, 0.5682], ["Ga", 0.8335, 0.9998, 0.5675], ["Ga", 0.6658, 0.1668, 0.568], ["Ga", 0.833, 0.4996, 0.5688], ["Ga", 0.999, 0.8333, 0.5683], ["Ga", 0.0001, 0.3342, 0.5681], ["N", 0.0, 0.5, 0.5536], ["N", 0.1667, 0.8333, 0.5536], ["N", 0.0, 0.0, 0.5536], ["N", 0.1667, 0.3333, 0.5536], ["N", 0.3333, 0.6667, 0.5536], ["N", 0.3333, 0.1667, 0.5536], ["N", 0.5, 0.5, 0.5536], ["N", 0.6667, 0.8333, 0.5536], ["N", 0.5, 0.0, 0.5536], ["N", 0.6667, 0.3333, 0.5536], ["N", 0.8333, 0.6667, 0.5536], ["N", 0.8333, 0.1667, 0.5536], ["Ga", 0.0, 0.5, 0.5099], ["Ga", 0.1667, 0.8333, 0.5099], ["Ga", 0.0, 0.0, 0.5099], ["Ga", 0.1667, 0.3333, 0.5099], ["Ga", 0.3333, 0.6667, 0.5099], ["Ga", 0.3333, 0.1667, 0.5099], ["Ga", 0.5, 0.5, 0.5099], ["Ga", 0.6667, 0.8333, 0.5099], ["Ga", 0.5, 0.0, 0.5099], ["Ga", 0.6667, 0.3333, 0.5099], ["Ga", 0.8333, 0.6667, 0.5099], ["Ga", 0.8333, 0.1667, 0.5099], ["N", 0.1667, 0.6667, 0.4957], ["N", 0.3333, 1.0, 0.4957], ["N", 0.1667, 0.1667, 0.4957], ["N", 0.3333, 0.5, 0.4957], ["N", 0.5, 0.8333, 0.4957], ["N", 0.5, 0.3333, 0.4957], ["N", 0.6667, 0.6667, 0.4957], ["N", 0.8333, 1.0, 0.4957], ["N", 0.6667, 0.1667, 0.4957], ["N", 0.8333, 0.5, 0.4957], ["N", 0.0, 0.8333, 0.4957], ["N", 1.0, 0.3333, 0.4957], ["Ga", 0.1667, 0.6667, 0.452], ["Ga", 0.3333, 1.0, 0.452], ["Ga", 0.1667, 0.1667, 0.452], ["Ga", 0.3333, 0.5, 0.452], ["Ga", 0.5, 0.8333, 0.452], ["Ga", 0.5, 0.3333, 0.452], ["Ga", 0.6667, 0.6667, 0.452], ["Ga", 0.8333, 1.0, 0.452], ["Ga", 0.6667, 0.1667, 0.452], ["Ga", 0.8333, 0.5, 0.452], ["Ga", 0.0, 0.8333, 0.452], ["Ga", 1.0, 0.3333, 0.452], ["N", 0.0, 0.5, 0.4377], ["N", 0.1667, 0.8333, 0.4377], ["N", 0.0, 0.0, 0.4377], ["N", 0.1667, 0.3333, 0.4377], ["N", 0.3333, 0.6667, 0.4377], ["N", 0.3333, 0.1667, 0.4377], ["N", 0.5, 0.5, 0.4377], ["N", 0.6667, 0.8333, 0.4377], ["N", 0.5, 0.0, 0.4377], ["N", 0.6667, 0.3333, 0.4377], ["N", 0.8333, 0.6667, 0.4377], ["N", 0.8333, 0.1667, 0.4377], ["Ga", 0.0, 0.5, 0.3941], ["Ga", 0.1667, 0.8333, 0.3941], ["Ga", 0.0, 0.0, 0.3941], ["Ga", 0.1667, 0.3333, 0.3941], ["Ga", 0.3333, 0.6667, 0.3941], ["Ga", 0.3333, 0.1667, 0.3941], ["Ga", 0.5, 0.5, 0.3941], ["Ga", 0.6667, 0.8333, 0.3941], ["Ga", 0.5, 0.0, 0.3941], ["Ga", 0.6667, 0.3333, 0.3941], ["Ga", 0.8333, 0.6667, 0.3941], ["Ga", 0.8333, 0.1667, 0.3941], ["N", 0.1667, 0.6667, 0.3798], ["N", 0.3333, 1.0, 0.3798], ["N", 0.1667, 0.1667, 0.3798], ["N", 0.3333, 0.5, 0.3798], ["N", 0.5, 0.8333, 0.3798], ["N", 0.5, 0.3333, 0.3798], ["N", 0.6667, 0.6667, 0.3798], ["N", 0.8333, 1.0, 0.3798], ["N", 0.6667, 0.1667, 0.3798], ["N", 0.8333, 0.5, 0.3798], ["N", 0.0, 0.8333, 0.3798], ["N", 1.0, 0.3333, 0.3798], ["H", 0.3333, 1.0, 0.3571], ["H", 0.1667, 0.1667, 0.3571], ["H", 0.3333, 0.5, 0.3571], ["H", 0.5, 0.8333, 0.3571], ["H", 0.6667, 0.6667, 0.3571], ["H", 0.6667, 0.1667, 0.3571], ["H", 0.8333, 0.5, 0.3571], ["H", 0.0, 0.8333, 0.3571], ["H", 1.0, 0.3333, 0.3571], ["Ga", 0.9982, 0.4985, 0.9984], ["Ga", 0.1682, 0.8313, 0.002], ["Ga", 0.9988, 0.9946, 0.0015], ["Ga", 0.1687, 0.332, 1.0], ["Ga", 0.3352, 0.6671, 0.9979], ["Ga", 0.3293, 0.1605, 0.001], ["Ga", 0.4998, 0.4943, 0.998], ["Ga", 0.6683, 0.8335, 0.9996], ["Ga", 0.5002, 0.996, 0.0036], ["Ga", 0.6644, 0.3328, 0.0007], ["Ga", 0.8368, 0.6672, 0.0001], ["Ga", 0.8382, 0.1661, 0.0012], ["N", 0.1664, 0.6617, 0.0135], ["N", 0.3339, 0.9978, 0.0157], ["N", 0.1643, 0.164, 0.0146], ["N", 0.3365, 0.5004, 0.013], ["N", 0.5009, 0.8293, 0.0152], ["N", 0.4979, 0.3301, 0.0144], ["N", 0.6665, 0.6633, 0.0129], ["N", 0.8333, 0.999, 0.0149], ["N", 0.6702, 0.1681, 0.0141], ["N", 0.8321, 0.4974, 0.014], ["N", 0.0017, 0.8301, 0.016], ["N", 0.0014, 0.3342, 0.0142], ["Ga", 0.1669, 0.6653, 0.0574], ["Ga", 0.3331, 0.9999, 0.0587], ["Ga", 0.1663, 0.1666, 0.058], ["Ga", 0.3343, 0.5006, 0.057], ["Ga", 0.5, 0.8317, 0.0581], ["Ga", 0.4998, 0.3336, 0.0578], ["Ga", 0.6664, 0.6659, 0.0571], ["Ga", 0.833, 0.9996, 0.0581], ["Ga", 0.6678, 0.1676, 0.0581], ["Ga", 0.8338, 0.4999, 0.0576], ["Ga", 0.0, 0.8327, 0.0586], ["Ga", 0.0005, 0.334, 0.0577], ["N", 0.0, 0.5, 0.0722], ["N", 0.1667, 0.8333, 0.0722], ["N", 0.0, 0.0, 0.0722], ["N", 0.1667, 0.3333, 0.0722], ["N", 0.3333, 0.6667, 0.0722], ["N", 0.3333, 0.1667, 0.0722], ["N", 0.5, 0.5, 0.0722], ["N", 0.6667, 0.8333, 0.0722], ["N", 0.5, 0.0, 0.0722], ["N", 0.6667, 0.3333, 0.0722], ["N", 0.8333, 0.6667, 0.0722], ["N", 0.8333, 0.1667, 0.0722], ["Ga", 0.0, 0.5, 0.1159], ["Ga", 0.1667, 0.8333, 0.1159], ["Ga", 0.0, 0.0, 0.1159], ["Ga", 0.1667, 0.3333, 0.1159], ["Ga", 0.3333, 0.6667, 0.1159], ["Ga", 0.3333, 0.1667, 0.1159], ["Ga", 0.5, 0.5, 0.1159], ["Ga", 0.6667, 0.8333, 0.1159], ["Ga", 0.5, 0.0, 0.1159], ["Ga", 0.6667, 0.3333, 0.1159], ["Ga", 0.8333, 0.6667, 0.1159], ["Ga", 0.8333, 0.1667, 0.1159], ["N", 0.1667, 0.6667, 0.1301], ["N", 0.3333, 1.0, 0.1301], ["N", 0.1667, 0.1667, 0.1301], ["N", 0.3333, 0.5, 0.1301], ["N", 0.5, 0.8333, 0.1301], ["N", 0.5, 0.3333, 0.1301], ["N", 0.6667, 0.6667, 0.1301], ["N", 0.8333, 1.0, 0.1301], ["N", 0.6667, 0.1667, 0.1301], ["N", 0.8333, 0.5, 0.1301], ["N", 0.0, 0.8333, 0.1301], ["N", 1.0, 0.3333, 0.1301], ["Ga", 0.1667, 0.6667, 0.1738], ["Ga", 0.3333, 1.0, 0.1738], ["Ga", 0.1667, 0.1667, 0.1738], ["Ga", 0.3333, 0.5, 0.1738], ["Ga", 0.5, 0.8333, 0.1738], ["Ga", 0.5, 0.3333, 0.1738], ["Ga", 0.6667, 0.6667, 0.1738], ["Ga", 0.8333, 1.0, 0.1738], ["Ga", 0.6667, 0.1667, 0.1738], ["Ga", 0.8333, 0.5, 0.1738], ["Ga", 0.0, 0.8333, 0.1738], ["Ga", 1.0, 0.3333, 0.1738], ["N", 0.0, 0.5, 0.1881], ["N", 0.1667, 0.8333, 0.1881], ["N", 0.0, 0.0, 0.1881], ["N", 0.1667, 0.3333, 0.1881], ["N", 0.3333, 0.6667, 0.1881], ["N", 0.3333, 0.1667, 0.1881], ["N", 0.5, 0.5, 0.1881], ["N", 0.6667, 0.8333, 0.1881], ["N", 0.5, 0.0, 0.1881], ["N", 0.6667, 0.3333, 0.1881], ["N", 0.8333, 0.6667, 0.1881], ["N", 0.8333, 0.1667, 0.1881], ["Ga", 0.0, 0.5, 0.2317], ["Ga", 0.1667, 0.8333, 0.2317], ["Ga", 0.0, 0.0, 0.2317], ["Ga", 0.1667, 0.3333, 0.2317], ["Ga", 0.3333, 0.6667, 0.2317], ["Ga", 0.3333, 0.1667, 0.2317], ["Ga", 0.5, 0.5, 0.2317], ["Ga", 0.6667, 0.8333, 0.2317], ["Ga", 0.5, 0.0, 0.2317], ["Ga", 0.6667, 0.3333, 0.2317], ["Ga", 0.8333, 0.6667, 0.2317], ["Ga", 0.8333, 0.1667, 0.2317], ["N", 0.1667, 0.6667, 0.246], ["N", 0.3333, 1.0, 0.246], ["N", 0.1667, 0.1667, 0.246], ["N", 0.3333, 0.5, 0.246], ["N", 0.5, 0.8333, 0.246], ["N", 0.5, 0.3333, 0.246], ["N", 0.6667, 0.6667, 0.246], ["N", 0.8333, 1.0, 0.246], ["N", 0.6667, 0.1667, 0.246], ["N", 0.8333, 0.5, 0.246], ["N", 0.0, 0.8333, 0.246], ["N", 1.0, 0.3333, 0.246], ["H", 0.3333, 1.0, 0.2687], ["H", 0.1667, 0.1667, 0.2687], ["H", 0.3333, 0.5, 0.2687], ["H", 0.5, 0.8333, 0.2687], ["H", 0.6667, 0.6667, 0.2687], ["H", 0.6667, 0.1667, 0.2687], ["H", 0.8333, 0.5, 0.2687], ["H", 0.0, 0.8333, 0.2687], ["H", 1.0, 0.3333, 0.2687], ["O", 0.4941, 0.1409, 0.9147], ["O", 0.8916, 0.3451, 0.7332], ["Hf", 0.1648, 0.6346, 0.8074], ["O", 0.3305, 0.908, 0.7182], ["O", 0.4715, 0.483, 0.6666], ["O", 0.1631, 0.8218, 0.9007], ["Y", 0.9621, 0.3188, 0.8646], ["O", 0.7706, 0.1005, 0.8487], ["Y", 0.6296, 0.2085, 0.8723], ["O", 0.666, 0.3974, 0.7848], ["O", 0.5812, 0.8348, 0.7217], ["O", 0.4989, 0.4767, 0.9557], ["O", 0.3334, 0.6728, 0.7807], ["Y", 0.4819, 0.1403, 0.6969], ["O", 0.9656, 0.9242, 0.8566], ["O", 0.3471, 0.2126, 0.7265], ["O", 0.5376, 0.0091, 0.6687], ["O", 0.1762, 0.8382, 0.9608], ["O", 0.6757, 0.838, 0.9587], ["O", 0.1325, 0.391, 0.7824], ["O", 0.2824, 0.634, 0.7219], ["O", 0.2085, 0.8207, 0.824], ["O", 0.6488, 0.3237, 0.9576], ["Y", 0.4776, 0.6668, 0.6896], ["Hf", 0.206, 0.2929, 0.8088], ["O", 0.8275, 0.1579, 0.6648], ["O", 0.6233, 0.3465, 0.7288], ["O", 0.81, 0.3754, 0.8461], ["O", 0.4239, 0.7268, 0.8415], ["O", 0.0157, 0.6887, 0.7148], ["Y", 0.8078, 0.4993, 0.9267], ["O", 0.32, 0.265, 0.8953], ["O", 0.4155, 0.7605, 0.8973], ["Hf", 0.0263, 0.3506, 0.9342], ["O", 0.3029, 0.1949, 0.7936], ["O", 0.5122, 0.0002, 0.9627], ["O", 0.3551, 0.6932, 0.9571], ["Y", 0.9997, 0.3101, 0.6893], ["O", 0.007, 0.0217, 0.6665], ["Hf", 0.307, 0.5769, 0.8721], ["Y", 0.9859, 0.8493, 0.689], ["O", 0.1551, 0.8408, 0.6657], ["O", 0.8259, 0.6606, 0.6686], ["O", 0.8421, 0.1679, 0.9578], ["Y", 0.3811, 0.0651, 0.8196], ["O", 0.9206, 0.6811, 0.8424], ["Hf", 0.79, 0.7467, 0.8655], ["Y", 0.345, 0.8644, 0.9304], ["Hf", 0.802, 0.5037, 0.8185], ["O", 0.0402, 0.986, 0.91], ["Y", 0.8185, 0.4899, 0.6964], ["O", 0.9962, 0.4938, 0.67], ["O", 0.1809, 0.3385, 0.6657], ["O", 0.1481, 0.3218, 0.727], ["Hf", 0.2012, 0.7342, 0.6967], ["O", 0.9718, 0.9523, 0.962], ["O", 0.8657, 0.6665, 0.9595], ["O", 0.8794, 0.0929, 0.7208], ["O", 0.6619, 0.322, 0.6687], ["Hf", 0.5842, 0.8958, 0.868], ["O", 0.9722, 0.555, 0.7941], ["O", 0.6541, 0.0272, 0.9057], ["O", 0.4952, 0.0043, 0.8522], ["O", 0.3423, 0.4405, 0.8391], ["O", 0.4262, 0.489, 0.7224], ["Hf", 0.2883, 0.5011, 0.7499], ["O", 0.1363, 0.4722, 0.8991], ["Hf", 0.6982, 0.0031, 0.6936], ["O", 0.6269, 0.0958, 0.7266], ["O", 0.0814, 0.223, 0.8446], ["Hf", 0.0224, 0.8307, 0.9357], ["Hf", 0.7975, 0.0245, 0.8104], ["O", 0.9913, 0.1921, 0.9022], ["Y", 0.4734, 0.8955, 0.7514], ["O", 0.7002, 0.8377, 0.8374], ["Hf", 0.1011, 0.842, 0.86], ["Hf", 0.4855, 0.41, 0.8644], ["Y", 0.5231, 0.674, 0.8079], ["Hf", 0.9682, 0.2199, 0.7552], ["O", 0.6489, 0.5692, 0.839], ["O", 0.3187, 0.6897, 0.6652], ["O", 0.3457, 0.1851, 0.6671], ["Y", 0.8426, 0.9895, 0.9284], ["O", 0.4525, 0.5443, 0.8908], ["O", 0.496, 0.1272, 0.774], ["O", 0.6979, 0.8139, 0.8961], ["O", 0.158, 0.338, 0.9595], ["O", 0.2277, 0.0485, 0.854], ["Hf", 0.4593, 0.3087, 0.7622], ["Hf", 0.3214, 0.3242, 0.6919], ["O", 0.9908, 0.1089, 0.7893], ["O", 0.6263, 0.8913, 0.7874], ["Hf", 0.446, 0.2892, 0.9319], ["O", 0.8818, 0.7011, 0.9012], ["O", 0.1369, 0.5182, 0.842], ["Y", 0.5159, 0.6694, 0.9327], ["O", 0.411, 0.4589, 0.7802], ["O", 0.8025, 0.1825, 0.7838], ["O", 0.8211, 0.3151, 0.908], ["O", 0.6666, 0.8386, 0.6668], ["Hf", 0.6593, 0.1527, 0.939], ["O", 0.9763, 0.4785, 0.9568], ["Hf", 0.7033, 0.2588, 0.757], ["O", 0.5077, 0.2649, 0.8429], ["O", 0.3235, 0.158, 0.9606], ["O", 0.6132, 0.411, 0.8978], ["Hf", 0.1236, 0.1277, 0.8793]]}, "structure_after_r2scan": {"lattice_angstrom": [[9.567, 5.524, 0.0], [-9.567, 5.524, 0.0], [0.0, 0.0, 44.835]], "sites_fractional": [["Ga", 0.9987, 0.5017, 0.6273], ["Ga", 0.1649, 0.8369, 0.6247], ["Ga", 0.0006, 0.0063, 0.626], ["Ga", 0.1702, 0.3354, 0.6238], ["Ga", 0.3286, 0.6707, 0.6246], ["Ga", 0.3344, 0.169, 0.6257], ["Ga", 0.4978, 0.4982, 0.6252], ["Ga", 0.6692, 0.8363, 0.6251], ["Ga", 0.5053, 0.0007, 0.6275], ["Ga", 0.6648, 0.3311, 0.6275], ["Ga", 0.8303, 0.6659, 0.6267], ["Ga", 0.8305, 0.1659, 0.6234], ["N", 0.1612, 0.6675, 0.6112], ["N", 0.3372, 0.0021, 0.6127], ["N", 0.1694, 0.1689, 0.6107], ["N", 0.3337, 0.505, 0.611], ["N", 0.5003, 0.8343, 0.6115], ["N", 0.5013, 0.3345, 0.6114], ["N", 0.6651, 0.6664, 0.6121], ["N", 0.8333, 0.0011, 0.6104], ["N", 0.6651, 0.1676, 0.611], ["N", 0.8319, 0.4996, 0.6126], ["N", 0.9963, 0.8347, 0.6117], ["N", 0.0012, 0.3359, 0.612], ["Ga", 0.1653, 0.6663, 0.5679], ["Ga", 0.3347, 0.0006, 0.5685], ["Ga", 0.167, 0.1665, 0.5676], ["Ga", 0.3338, 0.501, 0.5677], ["Ga", 0.5004, 0.8342, 0.5681], ["Ga", 0.5007, 0.3335, 0.5681], ["Ga", 0.6668, 0.6667, 0.5682], ["Ga", 0.8335, 0.9998, 0.5675], ["Ga", 0.6657, 0.1669, 0.5679], ["Ga", 0.833, 0.4998, 0.5688], ["Ga", 0.9989, 0.8333, 0.5683], ["Ga", 0.0003, 0.3343, 0.5681], ["N", 0.0, 0.5, 0.5536], ["N", 0.1667, 0.8333, 0.5536], ["N", 0.0, 0.0, 0.5536], ["N", 0.1667, 0.3333, 0.5536], ["N", 0.3333, 0.6667, 0.5536], ["N", 0.3333, 0.1667, 0.5536], ["N", 0.5, 0.5, 0.5536], ["N", 0.6667, 0.8333, 0.5536], ["N", 0.5, 0.0, 0.5536], ["N", 0.6667, 0.3333, 0.5536], ["N", 0.8333, 0.6667, 0.5536], ["N", 0.8333, 0.1667, 0.5536], ["Ga", 0.0, 0.5, 0.5099], ["Ga", 0.1667, 0.8333, 0.5099], ["Ga", 0.0, 0.0, 0.5099], ["Ga", 0.1667, 0.3333, 0.5099], ["Ga", 0.3333, 0.6667, 0.5099], ["Ga", 0.3333, 0.1667, 0.5099], ["Ga", 0.5, 0.5, 0.5099], ["Ga", 0.6667, 0.8333, 0.5099], ["Ga", 0.5, 0.0, 0.5099], ["Ga", 0.6667, 0.3333, 0.5099], ["Ga", 0.8333, 0.6667, 0.5099], ["Ga", 0.8333, 0.1667, 0.5099], ["N", 0.1667, 0.6667, 0.4957], ["N", 0.3333, 1.0, 0.4957], ["N", 0.1667, 0.1667, 0.4957], ["N", 0.3333, 0.5, 0.4957], ["N", 0.5, 0.8333, 0.4957], ["N", 0.5, 0.3333, 0.4957], ["N", 0.6667, 0.6667, 0.4957], ["N", 0.8333, 1.0, 0.4957], ["N", 0.6667, 0.1667, 0.4957], ["N", 0.8333, 0.5, 0.4957], ["N", 0.0, 0.8333, 0.4957], ["N", 1.0, 0.3333, 0.4957], ["Ga", 0.1667, 0.6667, 0.452], ["Ga", 0.3333, 1.0, 0.452], ["Ga", 0.1667, 0.1667, 0.452], ["Ga", 0.3333, 0.5, 0.452], ["Ga", 0.5, 0.8333, 0.452], ["Ga", 0.5, 0.3333, 0.452], ["Ga", 0.6667, 0.6667, 0.452], ["Ga", 0.8333, 1.0, 0.452], ["Ga", 0.6667, 0.1667, 0.452], ["Ga", 0.8333, 0.5, 0.452], ["Ga", 0.0, 0.8333, 0.452], ["Ga", 1.0, 0.3333, 0.452], ["N", 0.0, 0.5, 0.4377], ["N", 0.1667, 0.8333, 0.4377], ["N", 0.0, 0.0, 0.4377], ["N", 0.1667, 0.3333, 0.4377], ["N", 0.3333, 0.6667, 0.4377], ["N", 0.3333, 0.1667, 0.4377], ["N", 0.5, 0.5, 0.4377], ["N", 0.6667, 0.8333, 0.4377], ["N", 0.5, 0.0, 0.4377], ["N", 0.6667, 0.3333, 0.4377], ["N", 0.8333, 0.6667, 0.4377], ["N", 0.8333, 0.1667, 0.4377], ["Ga", 0.0, 0.5, 0.3941], ["Ga", 0.1667, 0.8333, 0.3941], ["Ga", 0.0, 0.0, 0.3941], ["Ga", 0.1667, 0.3333, 0.3941], ["Ga", 0.3333, 0.6667, 0.3941], ["Ga", 0.3333, 0.1667, 0.3941], ["Ga", 0.5, 0.5, 0.3941], ["Ga", 0.6667, 0.8333, 0.3941], ["Ga", 0.5, 0.0, 0.3941], ["Ga", 0.6667, 0.3333, 0.3941], ["Ga", 0.8333, 0.6667, 0.3941], ["Ga", 0.8333, 0.1667, 0.3941], ["N", 0.1667, 0.6667, 0.3798], ["N", 0.3333, 1.0, 0.3798], ["N", 0.1667, 0.1667, 0.3798], ["N", 0.3333, 0.5, 0.3798], ["N", 0.5, 0.8333, 0.3798], ["N", 0.5, 0.3333, 0.3798], ["N", 0.6667, 0.6667, 0.3798], ["N", 0.8333, 1.0, 0.3798], ["N", 0.6667, 0.1667, 0.3798], ["N", 0.8333, 0.5, 0.3798], ["N", 0.0, 0.8333, 0.3798], ["N", 1.0, 0.3333, 0.3798], ["H", 0.3333, 1.0, 0.3571], ["H", 0.1667, 0.1667, 0.3571], ["H", 0.3333, 0.5, 0.3571], ["H", 0.5, 0.8333, 0.3571], ["H", 0.6667, 0.6667, 0.3571], ["H", 0.6667, 0.1667, 0.3571], ["H", 0.8333, 0.5, 0.3571], ["H", 0.0, 0.8333, 0.3571], ["H", 1.0, 0.3333, 0.3571], ["Ga", 0.998, 0.499, 0.9983], ["Ga", 0.1684, 0.8323, 0.0022], ["Ga", 0.9987, 0.9953, 0.0013], ["Ga", 0.1688, 0.3329, 0.9999], ["Ga", 0.3352, 0.668, 0.9982], ["Ga", 0.3297, 0.1618, 0.0008], ["Ga", 0.5, 0.4952, 0.998], ["Ga", 0.6681, 0.8342, 0.9996], ["Ga", 0.5006, 0.9974, 0.0034], ["Ga", 0.6646, 0.334, 0.0002], ["Ga", 0.8369, 0.6679, 0.9997], ["Ga", 0.8378, 0.1668, 0.001], ["N", 0.1662, 0.6624, 0.0135], ["N", 0.3344, 0.9991, 0.0156], ["N", 0.1645, 0.1647, 0.0145], ["N", 0.3368, 0.501, 0.013], ["N", 0.5011, 0.8307, 0.0151], ["N", 0.4983, 0.3311, 0.0142], ["N", 0.6671, 0.6642, 0.0128], ["N", 0.8334, 0.9999, 0.0148], ["N", 0.6705, 0.1694, 0.014], ["N", 0.8324, 0.4986, 0.0138], ["N", 0.0014, 0.8306, 0.0157], ["N", 0.0015, 0.3348, 0.0141], ["Ga", 0.1667, 0.6654, 0.0574], ["Ga", 0.3332, 0.0002, 0.0587], ["Ga", 0.1662, 0.1667, 0.0579], ["Ga", 0.3343, 0.5006, 0.057], ["Ga", 0.5, 0.832, 0.0581], ["Ga", 0.4999, 0.3337, 0.0578], ["Ga", 0.6665, 0.666, 0.057], ["Ga", 0.833, 0.9998, 0.0581], ["Ga", 0.6678, 0.1678, 0.058], ["Ga", 0.8337, 0.5001, 0.0575], ["Ga", 0.9999, 0.8327, 0.0585], ["Ga", 0.0005, 0.3341, 0.0576], ["N", 0.0, 0.5, 0.0722], ["N", 0.1667, 0.8333, 0.0722], ["N", 0.0, 0.0, 0.0722], ["N", 0.1667, 0.3333, 0.0722], ["N", 0.3333, 0.6667, 0.0722], ["N", 0.3333, 0.1667, 0.0722], ["N", 0.5, 0.5, 0.0722], ["N", 0.6667, 0.8333, 0.0722], ["N", 0.5, 0.0, 0.0722], ["N", 0.6667, 0.3333, 0.0722], ["N", 0.8333, 0.6667, 0.0722], ["N", 0.8333, 0.1667, 0.0722], ["Ga", 0.0, 0.5, 0.1159], ["Ga", 0.1667, 0.8333, 0.1159], ["Ga", 0.0, 0.0, 0.1159], ["Ga", 0.1667, 0.3333, 0.1159], ["Ga", 0.3333, 0.6667, 0.1159], ["Ga", 0.3333, 0.1667, 0.1159], ["Ga", 0.5, 0.5, 0.1159], ["Ga", 0.6667, 0.8333, 0.1159], ["Ga", 0.5, 0.0, 0.1159], ["Ga", 0.6667, 0.3333, 0.1159], ["Ga", 0.8333, 0.6667, 0.1159], ["Ga", 0.8333, 0.1667, 0.1159], ["N", 0.1667, 0.6667, 0.1301], ["N", 0.3333, 1.0, 0.1301], ["N", 0.1667, 0.1667, 0.1301], ["N", 0.3333, 0.5, 0.1301], ["N", 0.5, 0.8333, 0.1301], ["N", 0.5, 0.3333, 0.1301], ["N", 0.6667, 0.6667, 0.1301], ["N", 0.8333, 1.0, 0.1301], ["N", 0.6667, 0.1667, 0.1301], ["N", 0.8333, 0.5, 0.1301], ["N", 0.0, 0.8333, 0.1301], ["N", 1.0, 0.3333, 0.1301], ["Ga", 0.1667, 0.6667, 0.1738], ["Ga", 0.3333, 1.0, 0.1738], ["Ga", 0.1667, 0.1667, 0.1738], ["Ga", 0.3333, 0.5, 0.1738], ["Ga", 0.5, 0.8333, 0.1738], ["Ga", 0.5, 0.3333, 0.1738], ["Ga", 0.6667, 0.6667, 0.1738], ["Ga", 0.8333, 1.0, 0.1738], ["Ga", 0.6667, 0.1667, 0.1738], ["Ga", 0.8333, 0.5, 0.1738], ["Ga", 0.0, 0.8333, 0.1738], ["Ga", 1.0, 0.3333, 0.1738], ["N", 0.0, 0.5, 0.1881], ["N", 0.1667, 0.8333, 0.1881], ["N", 0.0, 0.0, 0.1881], ["N", 0.1667, 0.3333, 0.1881], ["N", 0.3333, 0.6667, 0.1881], ["N", 0.3333, 0.1667, 0.1881], ["N", 0.5, 0.5, 0.1881], ["N", 0.6667, 0.8333, 0.1881], ["N", 0.5, 0.0, 0.1881], ["N", 0.6667, 0.3333, 0.1881], ["N", 0.8333, 0.6667, 0.1881], ["N", 0.8333, 0.1667, 0.1881], ["Ga", 0.0, 0.5, 0.2317], ["Ga", 0.1667, 0.8333, 0.2317], ["Ga", 0.0, 0.0, 0.2317], ["Ga", 0.1667, 0.3333, 0.2317], ["Ga", 0.3333, 0.6667, 0.2317], ["Ga", 0.3333, 0.1667, 0.2317], ["Ga", 0.5, 0.5, 0.2317], ["Ga", 0.6667, 0.8333, 0.2317], ["Ga", 0.5, 0.0, 0.2317], ["Ga", 0.6667, 0.3333, 0.2317], ["Ga", 0.8333, 0.6667, 0.2317], ["Ga", 0.8333, 0.1667, 0.2317], ["N", 0.1667, 0.6667, 0.246], ["N", 0.3333, 1.0, 0.246], ["N", 0.1667, 0.1667, 0.246], ["N", 0.3333, 0.5, 0.246], ["N", 0.5, 0.8333, 0.246], ["N", 0.5, 0.3333, 0.246], ["N", 0.6667, 0.6667, 0.246], ["N", 0.8333, 1.0, 0.246], ["N", 0.6667, 0.1667, 0.246], ["N", 0.8333, 0.5, 0.246], ["N", 0.0, 0.8333, 0.246], ["N", 1.0, 0.3333, 0.246], ["H", 0.3333, 1.0, 0.2687], ["H", 0.1667, 0.1667, 0.2687], ["H", 0.3333, 0.5, 0.2687], ["H", 0.5, 0.8333, 0.2687], ["H", 0.6667, 0.6667, 0.2687], ["H", 0.6667, 0.1667, 0.2687], ["H", 0.8333, 0.5, 0.2687], ["H", 0.0, 0.8333, 0.2687], ["H", 1.0, 0.3333, 0.2687], ["O", 0.4962, 0.1466, 0.9141], ["O", 0.8874, 0.3472, 0.7331], ["Hf", 0.1624, 0.6354, 0.808], ["O", 0.3305, 0.9147, 0.7176], ["O", 0.4723, 0.4873, 0.6663], ["O", 0.1641, 0.8213, 0.9015], ["Y", 0.9594, 0.3203, 0.8646], ["O", 0.7685, 0.1047, 0.8484], ["Y", 0.6278, 0.2102, 0.8716], ["O", 0.6633, 0.4008, 0.7844], ["O", 0.5875, 0.839, 0.7217], ["O", 0.4996, 0.4791, 0.9556], ["O", 0.3323, 0.6747, 0.7819], ["Y", 0.48, 0.1422, 0.6971], ["O", 0.9609, 0.9286, 0.8568], ["O", 0.3456, 0.2179, 0.7267], ["O", 0.5362, 0.0104, 0.6687], ["O", 0.1763, 0.84, 0.9611], ["O", 0.6738, 0.8391, 0.9588], ["O", 0.129, 0.395, 0.7824], ["O", 0.2963, 0.6535, 0.7236], ["O", 0.2016, 0.8175, 0.8258], ["O", 0.6505, 0.3273, 0.9573], ["Y", 0.4797, 0.6718, 0.6897], ["Hf", 0.2041, 0.2974, 0.8086], ["O", 0.8271, 0.1586, 0.6644], ["O", 0.6196, 0.3453, 0.7284], ["O", 0.8083, 0.3807, 0.8462], ["O", 0.4225, 0.7279, 0.8421], ["O", 0.0174, 0.6876, 0.7147], ["Y", 0.8085, 0.5014, 0.9258], ["O", 0.3187, 0.2659, 0.895], ["O", 0.4132, 0.7605, 0.8976], ["Hf", 0.0248, 0.35, 0.9342], ["O", 0.295, 0.1926, 0.7943], ["O", 0.5124, 0.0042, 0.9626], ["O", 0.3544, 0.6936, 0.9574], ["Y", 0.9986, 0.3099, 0.689], ["O", 0.004, 0.0163, 0.6661], ["Hf", 0.3045, 0.5777, 0.8725], ["Y", 0.985, 0.8488, 0.6899], ["O", 0.1545, 0.8412, 0.6657], ["O", 0.8284, 0.6618, 0.6685], ["O", 0.8406, 0.1682, 0.9577], ["Y", 0.3713, 0.0604, 0.8202], ["O", 0.9152, 0.6876, 0.8408], ["Hf", 0.7867, 0.75, 0.8647], ["Y", 0.3446, 0.864, 0.9309], ["Hf", 0.7997, 0.5072, 0.8182], ["O", 0.0404, 0.9858, 0.9097], ["Y", 0.8174, 0.4886, 0.6964], ["O", 0.9947, 0.4924, 0.6696], ["O", 0.1798, 0.337, 0.6656], ["O", 0.146, 0.3307, 0.727], ["Hf", 0.2034, 0.7382, 0.6968], ["O", 0.9718, 0.9546, 0.9617], ["O", 0.8642, 0.668, 0.9588], ["O", 0.8813, 0.1006, 0.7204], ["O", 0.6619, 0.3226, 0.6684], ["Hf", 0.5808, 0.8968, 0.8679], ["O", 0.9707, 0.557, 0.7943], ["O", 0.651, 0.0272, 0.9056], ["O", 0.4935, 0.0046, 0.8516], ["O", 0.3424, 0.4453, 0.8387], ["O", 0.4243, 0.4962, 0.7219], ["Hf", 0.2878, 0.5059, 0.7499], ["O", 0.1332, 0.4721, 0.8992], ["Hf", 0.698, 0.0066, 0.6935], ["O", 0.624, 0.0961, 0.7267], ["O", 0.0829, 0.2278, 0.8448], ["Hf", 0.0236, 0.8325, 0.9358], ["Hf", 0.7936, 0.0274, 0.8099], ["O", 0.9876, 0.1915, 0.9022], ["Y", 0.469, 0.89, 0.7506], ["O", 0.6972, 0.8404, 0.8372], ["Hf", 0.0929, 0.8401, 0.8617], ["Hf", 0.4834, 0.412, 0.8641], ["Y", 0.5196, 0.6736, 0.8083], ["Hf", 0.9657, 0.2255, 0.7553], ["O", 0.6443, 0.5706, 0.8385], ["O", 0.3162, 0.6874, 0.6654], ["O", 0.346, 0.1889, 0.667], ["Y", 0.84, 0.9885, 0.9283], ["O", 0.4477, 0.5428, 0.8912], ["O", 0.4902, 0.13, 0.7743], ["O", 0.695, 0.8128, 0.8962], ["O", 0.1574, 0.3384, 0.9594], ["O", 0.2225, 0.0447, 0.8552], ["Hf", 0.4546, 0.3034, 0.7635], ["Hf", 0.3235, 0.3294, 0.6916], ["O", 0.986, 0.1109, 0.789], ["O", 0.6244, 0.8912, 0.7869], ["Hf", 0.4461, 0.2925, 0.9315], ["O", 0.8888, 0.7054, 0.8994], ["O", 0.1343, 0.5187, 0.8423], ["Y", 0.5142, 0.67, 0.9328], ["O", 0.4038, 0.4559, 0.78], ["O", 0.7984, 0.1852, 0.7839], ["O", 0.8192, 0.3155, 0.9077], ["O", 0.6676, 0.8423, 0.6665], ["Hf", 0.6588, 0.1553, 0.9385], ["O", 0.9743, 0.4777, 0.9568], ["Hf", 0.6997, 0.26, 0.7567], ["O", 0.5003, 0.263, 0.8429], ["O", 0.3261, 0.1614, 0.9604], ["O", 0.6133, 0.4162, 0.8974], ["Hf", 0.1215, 0.1292, 0.8794]]}, "definitions": "The barrier for holes is the channel's valence edge less the insulator's, and that for electrons is the insulator's conduction edge less the channel's. By our own rule, the glass's valence edge passes over one filled level for every 20 anions, which in oxides usually puts it 0.2 to 0.7 eV under the highest, and with nitrogen can put it further. Its conduction edge passes over up to as many empty levels that are spread over fewer than ten atoms.", "run_times": ["r²SCAN and HSE06 on the channel's crystal (4 atoms): 11 s on 16 vCPUs (Intel Xeon).", "melt, quench and vibrations of the glass with PET-MAD, 6 runs (98 atoms): 840 to 2,574 s each on 4 vCPUs (AMD EPYC, Intel Xeon).", "r²SCAN relaxation of the glass in the DFT code, 6 runs (98 atoms): 110 to 1,325 s each on 16 vCPUs (AMD EPYC, Intel Xeon).", "levels of the glass in the DFT code, once with HSE06 and twice with dielectric-dependent PBE0, 6 runs (98 atoms): 412 to 1,794 s each on 16 vCPUs (AMD EPYC, Intel Xeon).", "melt and quench of the insulator on the channel with PET-MAD, 10 runs (275 atoms): 1,444 to 4,737 s each on 16 vCPUs (AMD EPYC).", "r²SCAN relaxation of the stack in the DFT code, 10 runs (365 atoms): 438 to 1,143 s each on 16 vCPUs (AMD EPYC, Intel Xeon)."]}